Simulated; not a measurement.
{"formula": "BaAg2RuF8", "space_group": "P2/m", "property": "refractive index and optical absorption", "method": {"name": "r²SCAN by independent particles, moved to HSE06's gap, without excitons, local fields, phonons or spin–orbit coupling", "program": "dft", "known_error": "We have no test on magnets, and in our tests on 54 other crystals with direct gaps over 1.2 eV, it missed the refractive index measured below the gap by 3% on average."}, "notes": ["The onsets share the error of HSE06's gap. In our one test on a magnet of a 4d or 5d metal HSE06's gap was about 2 eV wider than the measured one, and in 44 magnetic insulators of 3d metals it missed by 0.7 eV on average.", "The remaining notes are on the crystal's structure and ground state.", "r²SCAN can choose the wrong magnetic order, or give one to a crystal that really has none."], "caution": "Some of these results are doubtful; see the notes after them.", "structure": {"cell": {"a": 4.468, "b": 7.69, "c": 5.519, "beta": 95.63}, "sites": [["Ag", "2i", 0, 0.253, 0], ["Ba", "1g", 0.5, 0, 0.5], ["Ru", "1h", 0.5, 0.5, 0.5], ["F", "2m", 0.0216, 0, 0.7555], ["F", "2n", 0.1402, 0.5, 0.2875], ["F", "4o", 0.3828, 0.3112, 0.7094]], "relaxed_in": "r²SCAN", "starting_structure": "a calculated one from the Alexandria database"}, "values": {"refractive_index_at_long_wavelengths": 1.73, "electronic_permittivity": 2.99, "refractive_index_at_589_nm": 1.81, "refractive_index_at_589_nm_by_polarisation": {"at 32° from a": 1.73, "along b": 1.78, "at 37° from c": 1.93}, "birefringence_at_long_wavelengths": 0.117, "birefringence_at_589_nm": 0.2, "abbe_number": null, "onset_of_direct_absorption_at_1_per_μm_eV": 2.51, "onset_above_band_gap_eV": 0.05, "onset_of_direct_absorption_at_10_per_μm_eV": 2.83, "direct_absorption_at_589_nm_per_μm": 0, "efficiency_of_an_ideal_solar_cell_0.5_μm_thick_by_direct_absorption_percent": 9.7}, "ground_state": {"method": "r²SCAN", "program": "dft", "energy_above_hull_meV_per_atom": 63, "magnetic_order": "antiferromagnetic", "kind_of_order_is_decided_in_this_method": false}, "notes_on_the_results": {"notes": ["Every transition is moved up by 1.70 eV, which makes the least direct gap 2.46 eV, as in HSE06. That is also its band gap.", "The transition across r²SCAN's least direct gap is forbidden or nearly so: its Kane energy 2|p|²/m is under 0.01 eV. No transition at that point up to 3.0 eV higher has a mean Kane energy of 1 eV.", "Some polarisation reaches 1 per μm at 2.47 eV, and at 2.84 eV all of them do, a spread of 0.37 eV. The first polarisation lies along b and the last at 32° from a, 90° apart. In between, the strongest absorption falls back to 0.00 per μm, at 2.73 eV.", "Up to 9 eV, the mean ε₂, smoothed, has 6 peaks, of which the lowest in energy and the most prominent are 1.6 at 2.9 eV, 0.83 at 4.0 eV, 1.3 at 5.2 eV and 1.3 at 6.2 eV.", "The mean index rises by 0.1793 from 656 to 486 nm, for an Abbe number of 4.5, which doesn't count, since the crystal absorbs at or near those wavelengths.", "Sunlight (AM1.5G) offers 6.8 mA/cm² above the band gap of 2.45 eV, of which a film 500 nm thick on a mirror, with no reflection at its front, absorbs 4.9. With only the radiative loss of a perfect absorber with that gap, a film's efficiency would be 9.7%. That is as uncertain as the absorption near the edge.", "The shift exceeds the gap that it corrects, so the strength of the absorption near the edge is uncertain. Where that absorption is strong, the index is uncertain too, even at long wavelengths. In a magnet one shift for all transitions is crude, and those within an ion's own shell, which colour many such crystals, are missing.", "The remaining notes are on the crystal's structure and ground state.", "The magnetic order is undecided, since the lowest states are too close to rank with confidence.", "The gap depends on the order: in r²SCAN and on the same k-points, another state, with a net moment of 2.0 μB per formula unit, has a gap that is 0.18 eV narrower.", "Without a U, the gap in r²SCAN of a compound with moments on an open d shell can be several times too narrow.", "The ground state leaves out spin–orbit coupling, which is strong on Ru, and can change or remove the moments, and with them the order and any gap."]}, "run_times": {"this_property": ["HSE06 single point with band energies (24 atoms, 24 k-points, bands at 4 k-points, spin-polarised): 2.1 min on 16 vCPUs (AMD EPYC).", "r²SCAN single point with independent-particle optics, 2 runs (24 atoms, 112 k-points, spin-polarised): 51 s (1 k-point for the optics, 52 empty bands) and 27 min (98 empty bands) on 16 vCPUs (AMD EPYC).", "Together these used 8.1 vCPU-hours."]}}